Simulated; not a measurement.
{"material": "amorphous SiO₂/largely crystalline HfO₂ with an oxide layer of 75% Th and 25% Al", "family": "dipole layers between amorphous silica and largely crystalline hafnia", "design": {"dopant": "Th", "codopant": "Al", "share": 25}, "added_cations_1e14_per_cm2": {"Al": 1.81, "Th": 5.44}, "method": "Learned potentials made this structure. NEP89 quenched the two films, and PET-MAD relaxed them, and then, with every mass set to 25 u, melted the middle of the stack at 5000 K, held it at 3200 K for 4.5 ps, cooled it to 1400 K in 9 ps and then to 100 K, and relaxed it. r²SCAN at 500 eV (PAW, Γ point, dipole correction) then relaxed it for up to 12 steps, towards 0.12 eV/Å. Atoms tagged 0 stayed where the potentials put them, and those tagged 2 moved as one body. The undoped stacks' and crystalline oxides' values were calculated beforehand in the DFT code, with the same PAW files. A threshold shift is the vacuum step of a blank, which is the same stack with a layer of HfO₂, less this stack's.", "check_against_measurements": "This method missed its check: for six elements, differences between mean shifts were 0.32 V off, where 0.25 was allowed and predicting no change gives 0.44. That supports a large change's direction, and not its size. The other quantities are unchecked. Measured with Al alone, in other stacks: +40 mV for each 10¹⁴/cm² (Suarez-Segovia et al., IEEE Electron Device Letters), and +0.12 V for 0.56 nm of its oxide (Zheng et al., IEEE Transactions on Electron Devices, 2022). No measured shift was compared for Th.", "limits": "There is no silicon channel, gate metal or fixed charge, and the layer was put at the interface by hand. The potentials have no explicit long-range electrostatics. PET-MAD's energies favour large dipoles more than r²SCAN's do, so it probably exaggerates differences between layers. The slab's free faces can set its gap. The melt's height is fixed by an assumed volume for each oxide, which the added thickness mostly repeats.", "note": "This is one small glass. Its step scatters from glass to glass by 0.6 to 1.2 V, depending on the layer, so only the mean of many is a prediction. A state's shares are as the DFT code divides it among the atoms, and another division would give other shares.", "zero_of_the_shifts": "The blank only adds HfO₂ to HfO₂, which should shift nothing, yet its vacuum step lies 0.26 ± 0.05 V from that of the stack with no layer, for an unknown cause. So the zero of these shifts is unsure by about that much, and those from the blank were mostly more negative than the measured ones. This layer's mean shift is negative from the blank and positive from the stack with no layer, so the calculation doesn't show which way it moves a threshold.", "threshold_shift_of_all_cells_V": {"mean": -0.252, "standard_error": 0.064, "cells": 127, "mean_from_the_stack_with_no_layer": 0.019}, "r2SCAN": {"vacuum_step_hafnia_less_silica_eV": -1.491, "slab_gap_eV": 4.12, "highest_filled_state_shares": {"O": 0.95, "Si": 0.02, "Hf": 0.0, "Th": 0.01, "Al": 0.01}, "lowest_empty_state_shares": {"O": 0.41, "Si": 0.04, "Hf": 0.54, "Th": 0.01, "Al": 0.0}, "threshold_shift_V": 0.121, "largest_force_left_eV_per_angstrom": 0.116, "dopants": {"Al": {"effective_coordination_number": 3.95, "oxygen_bond_angstrom": 1.744, "share_of_its_oxygens_on_Si": 0.62, "share_of_its_oxygens_on_Hf": 0.38}, "Th": {"effective_coordination_number": 5.52, "oxygen_bond_angstrom": 2.323, "share_of_its_oxygens_on_Si": 0.5, "share_of_its_oxygens_on_Hf": 0.57}}, "Si_O_Si_bridges": 39, "oxygens_on_one_Si": 17, "O_O_bonds": 0}, "structure_from_the_learned_potentials": {"cell_angstrom": [10.5, 10.5, 29.0], "elements": "O O Si O O O O Si Si O O Si O O O Si O O Si Si Si O O Si O O O Si O O Si Si O O O O O Si Si O O O Si Si O O Si O O Si O O O O O O O O O Si O Si Si O O O O Si Si O O Si Hf O O O Hf Hf O O O Hf O Hf O Hf Hf O O Hf Hf O O O O Hf O O O O Hf Hf O Hf Hf O O O O O O O O O Hf Hf Hf Hf O O O O O Hf O O Hf O O O O Hf O O O Hf Hf O O O Hf O O O O Th O Th O Al O O O O Th O O O Th Th Al O O O O Th O", "tags": "10001011101011000110110111110011001110110101000100010101111001010000100011221212111121222222212221121212211211221112122212211111111212221122122111111111111111111111111", "positions_angstrom": [[9.971, 0.91, 11.036], [0.514, 7.755, 7.844], [7.578, 5.099, 5.883], [5.448, 2.96, 7.237], [1.26, 9.588, 12.919], [6.96, 9.418, 5.666], [1.457, 7.285, 11.462], [9.55, 4.58, 10.584], [2.569, 0.58, 9.258], [1.35, 4.02, 5.298], [2.671, 0.228, 10.835], [0.034, 3.964, 6.283], [1.286, 1.509, 9.112], [5.439, 4.48, 11.916], [3.249, 5.728, 5.529], [6.077, 6.374, 8.137], [7.47, 6.648, 5.309], [10.021, 5.918, 9.708], [10.279, 1.661, 9.648], [3.808, 7.034, 6.293], [4.087, 4.049, 11.14], [6.209, 6.304, 9.716], [5.039, 7.69, 5.464], [8.851, 10.378, 11.586], [1.053, 5.935, 14.332], [9.303, 8.857, 11.558], [1.52, 6.264, 16.922], [4.781, 8.604, 11.268], [6.71, 7.757, 7.57], [0.316, 5.029, 7.474], [6.506, 10.24, 9.438], [2.913, 2.558, 13.398], [4.504, 6.445, 7.667], [2.979, 3.756, 7.37], [8.277, 0.402, 12.979], [9.546, 1.636, 15.808], [7.983, 4.313, 10.475], [4.164, 3.02, 8.194], [2.17, 6.363, 15.413], [1.724, 0.78, 16.092], [4.05, 3.232, 5.046], [2.07, 6.223, 9.092], [5.555, 2.891, 5.631], [2.612, 10.237, 12.397], [9.461, 0.794, 8.477], [3.743, 1.508, 8.602], [9.966, 0.881, 6.947], [6.201, 8.311, 11.964], [0.534, 10.145, 6.635], [2.902, 4.169, 5.779], [2.411, 9.718, 8.374], [2.976, 5.185, 11.29], [6.595, 4.036, 5.119], [1.46, 3.062, 13.792], [0.008, 2.388, 6.671], [5.178, 9.595, 9.957], [3.923, 7.479, 10.543], [10.154, 3.243, 9.847], [9.993, 4.792, 12.143], [0.559, 6.25, 8.485], [9.084, 4.483, 5.717], [6.89, 7.456, 13.17], [1.488, 8.949, 7.288], [4.484, 3.765, 9.59], [8.576, 0.774, 6.137], [6.12, 1.372, 5.456], [6.996, 5.216, 7.418], [7.029, 0.372, 6.392], [2.573, 6.57, 10.589], [2.605, 8.134, 6.403], [6.599, 0.377, 8.016], [6.583, 7.89, 5.945], [0.456, 1.842, 17.144], [3.224, 9.051, 20.277], [6.498, 5.558, 23.946], [1.579, 0.31, 22.14], [3.584, 3.81, 19.717], [2.69, 9.057, 22.422], [8.166, 0.495, 18.304], [9.356, 3.808, 21.941], [8.565, 5.69, 15.156], [8.491, 7.553, 15.925], [7.643, 3.049, 14.324], [9.137, 3.836, 19.823], [4.056, 2.06, 23.91], [9.627, 7.138, 19.788], [0.104, 0.306, 23.527], [4.109, 0.31, 21.946], [9.305, 2.059, 23.901], [2.693, 2.059, 22.431], [7.94, 5.557, 22.418], [9.303, 5.562, 23.897], [6.5, 9.053, 23.946], [7.665, 3.802, 18.443], [1.247, 2.058, 23.954], [5.355, 0.304, 23.531], [4.107, 3.807, 21.947], [8.512, 9.047, 20.069], [6.369, 7.442, 16.994], [6.826, 3.805, 22.139], [4.074, 7.213, 19.729], [5.354, 7.305, 23.524], [10.288, 8.269, 15.742], [5.354, 3.806, 23.532], [7.942, 2.057, 22.424], [8.53, 7.201, 18.084], [2.807, 5.647, 20.321], [1.577, 3.808, 22.141], [5.03, 5.252, 19.228], [3.271, 0.113, 17.961], [9.354, 7.306, 21.935], [6.826, 0.306, 22.137], [7.728, 9.432, 16.439], [10.464, 5.25, 19.146], [6.741, 1.946, 18.488], [0.102, 3.807, 23.53], [4.624, 7.667, 15.908], [2.69, 5.559, 22.424], [1.246, 5.56, 23.948], [9.358, 0.311, 21.939], [5.842, 10.443, 19.082], [4.104, 7.305, 21.94], [6.499, 2.054, 23.95], [3.973, 0.41, 19.771], [8.101, 5.621, 20.269], [10.322, 2.357, 19.128], [9.491, 0.495, 19.754], [4.89, 9.605, 15.478], [8.072, 2.025, 20.334], [3.917, 9.262, 12.443], [2.775, 1.986, 20.37], [0.101, 7.307, 23.522], [4.995, 2.365, 19.275], [1.573, 7.308, 22.13], [4.056, 9.055, 23.896], [7.94, 9.056, 22.416], [6.703, 5.77, 18.329], [6.124, 1.696, 16.592], [6.824, 7.307, 22.129], [1.248, 9.054, 23.946], [7.119, 9.029, 18.401], [9.306, 9.058, 23.892], [4.055, 5.56, 23.902], [3.433, 2.78, 11.875], [0.241, 3.817, 16.597], [1.522, 8.854, 17.324], [2.552, 7.988, 15.329], [9.942, 4.02, 14.325], [7.607, 0.044, 10.464], [6.752, 5.325, 11.043], [4.115, 2.932, 14.473], [0.724, 7.992, 19.202], [0.299, 0.054, 18.313], [6.101, 4.89, 16.628], [5.994, 4.537, 14.559], [8.093, 8.202, 13.96], [3.007, 0.899, 13.494], [6.041, 7.607, 19.462], [7.725, 0.75, 15.064], [0.062, 7.756, 13.023], [1.076, 4.824, 17.789], [5.79, 7.001, 14.287], [7.387, 6.08, 12.511], [3.706, 7.723, 17.798], [2.359, 3.686, 18.183], [3.927, 0.97, 15.963], [3.694, 5.797, 15.347]]}, "structure_after_r2SCAN": {"cell_angstrom": [10.5, 10.5, 29.0], "elements": "O O Si O O O O Si Si O O Si O O O Si O O Si Si Si O O Si O O O Si O O Si Si O O O O O Si Si O O O Si Si O O Si O O Si O O O O O O O O O Si O Si Si O O O O Si Si O O Si Hf O O O Hf Hf O O O Hf O Hf O Hf Hf O O Hf Hf O O O O Hf O O O O Hf Hf O Hf Hf O O O O O O O O O Hf Hf Hf Hf O O O O O Hf O O Hf O O O O Hf O O O Hf Hf O O O Hf O O O O Th O Th O Al O O O O Th O O O Th Th Al O O O O Th O", "tags": "10001011101011000110110111110011001110110101000100010101111001010000100011221212111121222222212221121212211211221112122212211111111212221122122111111111111111111111111", "positions_angstrom": [[10.004, 1.041, 11.024], [0.514, 7.755, 7.844], [7.578, 5.099, 5.883], [5.448, 2.96, 7.237], [1.252, 9.7, 12.907], [6.96, 9.418, 5.666], [1.529, 7.364, 11.399], [9.549, 4.559, 10.483], [2.574, 0.578, 9.243], [1.35, 4.02, 5.298], [2.679, 0.23, 10.812], [0.034, 3.964, 6.283], [1.298, 1.504, 9.061], [5.514, 4.367, 11.864], [3.249, 5.728, 5.529], [6.077, 6.374, 8.137], [7.47, 6.648, 5.309], [9.983, 5.946, 9.672], [10.304, 1.703, 9.594], [3.808, 7.034, 6.293], [4.118, 4.082, 11.1], [6.188, 6.267, 9.708], [5.039, 7.69, 5.464], [8.92, 10.44, 11.518], [1.001, 5.939, 14.175], [9.39, 8.934, 11.374], [1.55, 6.297, 16.745], [4.778, 8.656, 11.194], [6.71, 7.757, 7.57], [0.316, 5.029, 7.474], [6.508, 10.373, 9.483], [2.938, 2.582, 13.305], [4.504, 6.445, 7.667], [2.979, 3.756, 7.37], [8.406, 0.363, 12.963], [9.738, 1.732, 15.643], [7.993, 4.224, 10.342], [4.164, 3.02, 8.194], [2.157, 6.369, 15.212], [1.84, 0.945, 15.944], [4.05, 3.232, 5.046], [2.069, 6.182, 9.085], [5.555, 2.891, 5.631], [2.634, 10.247, 12.366], [9.461, 0.794, 8.477], [3.743, 1.508, 8.602], [9.966, 0.881, 6.947], [6.22, 8.325, 11.83], [0.534, 10.145, 6.635], [2.902, 4.169, 5.779], [2.411, 9.718, 8.374], [3.146, 5.328, 11.303], [6.595, 4.036, 5.119], [1.491, 3.053, 13.732], [0.008, 2.388, 6.671], [5.169, 9.759, 9.995], [3.937, 7.599, 10.36], [10.212, 3.293, 9.686], [9.993, 4.719, 12.032], [0.559, 6.25, 8.485], [9.084, 4.483, 5.717], [6.92, 7.433, 12.993], [1.488, 8.949, 7.288], [4.501, 3.805, 9.553], [8.576, 0.774, 6.137], [6.12, 1.372, 5.456], [6.996, 5.216, 7.418], [7.029, 0.372, 6.392], [2.634, 6.639, 10.529], [2.605, 8.134, 6.403], [6.599, 0.377, 8.016], [6.583, 7.89, 5.945], [0.611, 1.996, 17.043], [3.159, 9.028, 20.042], [6.433, 5.538, 23.684], [1.514, 0.29, 21.878], [3.515, 3.785, 19.459], [2.625, 9.037, 22.16], [8.143, 0.531, 17.985], [9.291, 3.788, 21.68], [8.407, 5.628, 15.03], [8.456, 7.499, 15.742], [7.727, 3.009, 14.184], [9.097, 3.843, 19.579], [3.991, 2.04, 23.648], [9.573, 7.141, 19.55], [0.038, 0.286, 23.265], [4.044, 0.291, 21.684], [9.239, 2.039, 23.64], [2.628, 2.04, 22.169], [7.875, 5.537, 22.156], [9.238, 5.542, 23.636], [6.434, 9.033, 23.685], [7.649, 3.795, 18.198], [1.182, 2.038, 23.692], [5.29, 0.284, 23.269], [4.041, 3.787, 21.685], [8.436, 9.057, 19.81], [6.318, 7.379, 16.774], [6.76, 3.785, 21.877], [4.014, 7.188, 19.475], [5.288, 7.285, 23.263], [10.256, 8.236, 15.534], [5.289, 3.786, 23.27], [7.877, 2.037, 22.162], [8.462, 7.154, 17.874], [2.706, 5.612, 20.036], [1.511, 3.788, 21.879], [4.979, 5.222, 19.08], [3.25, 0.009, 17.75], [9.288, 7.286, 21.673], [6.761, 0.286, 21.875], [7.703, 9.344, 16.262], [10.439, 5.28, 18.982], [6.707, 1.966, 18.277], [0.036, 3.788, 23.268], [4.609, 7.679, 15.678], [2.625, 5.539, 22.162], [1.181, 5.54, 23.686], [9.293, 0.291, 21.678], [5.836, 10.474, 18.886], [4.039, 7.285, 21.678], [6.434, 2.034, 23.689], [3.94, 0.375, 19.521], [8.036, 5.599, 20.037], [10.313, 2.36, 18.994], [9.442, 0.487, 19.456], [4.868, 9.617, 15.356], [7.995, 2.013, 20.072], [3.899, 9.216, 12.412], [2.741, 1.965, 20.115], [0.036, 7.287, 23.26], [4.841, 2.341, 18.806], [1.508, 7.288, 21.868], [3.991, 9.036, 23.635], [7.875, 9.036, 22.154], [6.632, 5.732, 18.109], [6.212, 1.724, 16.349], [6.759, 7.287, 21.867], [1.183, 9.034, 23.685], [7.047, 9.0, 18.182], [9.24, 9.038, 23.63], [3.989, 5.54, 23.64], [3.358, 2.838, 11.759], [0.133, 3.945, 16.476], [1.513, 8.905, 17.087], [2.504, 7.999, 15.1], [9.947, 3.985, 14.206], [7.619, 0.19, 10.488], [6.782, 5.233, 10.948], [4.164, 2.984, 14.331], [0.624, 8.048, 18.939], [0.29, 0.124, 18.043], [5.94, 4.789, 16.517], [6.087, 4.518, 14.421], [8.15, 8.145, 13.764], [3.116, 0.931, 13.396], [5.967, 7.595, 19.227], [7.916, 0.776, 15.039], [0.083, 7.839, 12.932], [1.033, 4.906, 17.616], [5.82, 6.996, 14.111], [7.424, 6.058, 12.35], [3.67, 7.728, 17.572], [2.225, 3.618, 17.928], [4.016, 1.052, 15.837], [3.672, 5.818, 15.111]]}, "run_times": ["melt and quench of 2 cells with the learned potential PET-MAD, 64 runs (167 atoms): 3,600 to 5,682 s each on 4 vCPUs (AMD EPYC).", "r²SCAN relaxation, 127 runs (167 atoms): 162 to 1,112 s each on 16 vCPUs (AMD EPYC, Intel Xeon).", "HSE06 single point, 4 runs (167 atoms): 688 to 862 s each on 16 vCPUs (AMD EPYC, Intel Xeon)."]}